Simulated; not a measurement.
{"formula": "Cu3O3F", "space_group": "P-1", "property": "orbital make-up of the electronic states", "method": {"name": "r²SCAN, with Löwdin's projections of the states", "program": "our DFT code", "known_error": "In our tests on 61 crystals, our DFT code and VASP agreed within 0.05 eV on a centre and 1 point on a share nine times in ten, but another choice of orbitals often changes a share by 10 to 60% of itself, and typically moves a centre by 0.1 eV, or by 0.3 for an early metal's d and 0.7 for a metal's p."}, "notes": ["Our DFT code projects the states on free atoms' orbitals, made orthogonal by Löwdin's method, and our own script averages over energy, so counts and shares are approximate.", "A shell's centre is the mean energy of the middle 80% of its filled states, over all its element's atoms, and its marks are the means around their 10% and 90% points. Its count includes its share of the bonds, so a formally empty shell has one too.", "What a shell has below the lowest energy that is counted, as in the 2s bands of N, O and F, is left out, so its count can be short.", "Energies are from the valence-band top, and states are counted down to −12 eV. A shell may have gaps between its marks, so its centre is a mean and needn't be a level. Weight in a distant band can pull a mark far out, and the centre too.", "The shares of the highest filled and the lowest empty state are means over any states that are degenerate with them. Those within 0.3 eV can differ, since a flatter band nearby can outweigh that state.", "The rest of the states lies in shells that aren't named, such as most elements' outer s, or in no orbital, as between the atoms. Most metals' empty p shells aren't projected on, so their neighbours' counts and shares take in part of that weight.", "The remaining notes are on the crystal's structure and ground state.", "A non-collinear magnetic order, of which none was calculated, may be lower.", "r²SCAN can choose the wrong magnetic order, or give one to a crystal that really has none."], "caution": "The crystal's structure or ground state is in some doubt; see the notes after the results.", "structure": {"cell": {"a": 5.218, "b": 5.339, "c": 5.957, "alpha": 65.58, "beta": 76, "gamma": 87.61}, "sites": [["Cu", "2i", 0.0577, 0.2408, 0.0027], ["Cu", "2i", 0.1381, 0.7401, 0.4805], ["Cu", "2i", 0.4358, 0.3416, 0.2694], ["O", "2i", 0.1115, 0.5561, 0.2702], ["O", "2i", 0.2759, 0.068, 0.2206], ["O", "2i", 0.2347, 0.8299, 0.7179], ["F", "2i", 0.3808, 0.3499, 0.7297]], "relaxed_in": "r²SCAN", "starting_structure": "a calculated one from the Alexandria database"}, "values": {"filled_shells": {"Cu 3d": {"electrons_per_atom": 9.2, "centre_eV": -2.92, "lower_mark_eV": -5.6, "upper_mark_eV": -1.3}, "O 2p": {"electrons_per_atom": 5.0, "centre_eV": -3.97, "lower_mark_eV": -6.5, "upper_mark_eV": -0.9}, "F 2p": {"electrons_per_atom": 5.7, "centre_eV": -4.89, "lower_mark_eV": -6.8, "upper_mark_eV": -2.2}}, "shares_within_0.3_eV_of_the_valence_band_top_percent": {"O 2p": 48, "Cu 3d": 43, "F 2p": 5, "the rest": 4}, "shares_within_0.3_eV_of_the_conduction_band_bottom_percent": {"O 2p": 47, "Cu 3d": 45, "F 2p": 2, "the rest": 5}, "shares_of_the_highest_filled_state_percent": {"O 2p": 48, "Cu 3d": 42, "F 2p": 6, "the rest": 4}, "shares_of_the_lowest_empty_state_percent": {"Cu 3d": 47, "O 2p": 44, "F 2p": 2, "the rest": 7}}, "ground_state": {"method": "r²SCAN", "program": "our DFT code", "energy_above_hull_meV_per_atom": 108, "magnetic_order": "antiferromagnetic"}, "notes_on_the_results": {"notes": ["The remaining notes are on the crystal's structure and ground state.", "Without a U, the gap in r²SCAN of a compound with moments on an open d shell can be several times too narrow."]}, "run_times": {"this_property": ["Our DFT code, r²SCAN single point with density of states (28 atoms, 120 k-points, 640-point k-mesh for the density of states, spin-polarised): 8.4 min on 16 vCPUs (AMD EPYC)."]}}